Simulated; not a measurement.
{"what": "The passage of one H atom through graphene with no defect.", "series": ["Non-metal atoms through graphene with no defect (the atom changes)", "H atoms through openings in graphene (the opening changes)", "H atoms through sheets with no defect (the sheet changes)"], "method": "Plane-wave PAW DFT in VASP 6.6.1, with Gaussian smearing of 0.05 eV, and a correction of the energy for the cell's dipole. Structures, and every value that names no other method, are from r²SCAN+rVV10 on a shifted 2×2 k-mesh, at its own lattice constant. Structures, paths and vibrations are on quicker settings (450 eV, coarser grids and softer datasets), and the values under energies are single points at 500 eV. At each minimum and top the next lower total moment was tried too. So was the next higher, if the free guest and the empty sheet have that much, if moments were opposed, or if the gap for turning a spin was under 1.2 eV. Where a low-lying state had two or more unpaired electrons on separate atoms, one start with those opposed was tried as well. The values of HSE06+D3(BJ), rev-vdW-DF2, RPBE+D3(0) are single points at those structures, from r²SCAN+rVV10's lowest spin state and any of another total within 0.4 eV, and not their own minima or saddles. D3 is added by the library dftd3, with no three-body term. Each value under energies includes the change that r²SCAN+rVV10 gave on a shifted 4×4 k-mesh. The periodic cell is neutral, with one guest, and the sheet free-standing, with no substrate or field. Spin is collinear, with no spin–orbit coupling. Energies are static, with no zero-point or thermal terms, except where they say so.", "search": "The learned potential PET-MAD-S 1.6 proposed the structures: it dropped the atom on up to ten spots of each face (or of one, where they're alike) and put it at 16 random places in the sheet, all within 2.3 Å of the cell's middle, and relaxed 2 ways through, of which 1 had its minima relaxed in DFT. The minima and tops given here were then relaxed in r²SCAN+rVV10, with every atom free and the cell fixed, by our own optimiser. A hop's images were roughly relaxed across it, each with a spring to its proposed place, and its saddle was then converged with no spring. A saddle's order was tested only in the guest's own vibrations. The atom was also dropped on any of the usual sites that those lacked in r²SCAN+rVV10 itself, and straight over the potential's best landing if that lay within the sheet and no other drop had reached it. The potential disfavours an unbonded atom, so DFT also followed the way straight through the widest channel. The path is the lowest over all those hops, which may be joined through copies by symmetry. Hops that looked far lower than the highest weren't climbed. No path was tried on which the atom stays behind in place of one of the sheet's, or carries one away, so a lower route may exist.", "lab_check": "This kind missed its only measured barrier: r²SCAN+rVV10 gives 4.2 eV for H through flat graphene, four times the 1.0 eV that one lab infers for it (Sun et al., arXiv:1912.09220), perhaps of another process. H's binding to graphene is within 3% of a value inferred from its lifetime on graphite, and Si's bond in graphene's vacancy within 4% of its imaged length. Six of seven observed sites or moments are right. The exception is H on h-BN, which is seen on B in a thin film, and here rests unbonded. Nothing is checked for the chalcogenides, or for a barrier at a defect. One lab has measured a slow flow of hydrogen, from H₂, through suspended graphene that is tight to helium, with an activation energy of 1.0 ± 0.1 eV (Sun et al., arXiv:1912.09220). They put it down to H₂ that splits on ripples, and whose atoms then flip through. This cell has one guest on a flat, neutral sheet, and may not describe that process.", "known_errors": "The search can miss a lower path or minimum. Two random cases that were searched again, harder and from another seed, gave the same within 1 meV, which is too few to say how often. The cell's size is still untested for atoms. The other functionals are at the main one's lattice constant, so part of their spread is strain. In graphene and h-BN, RPBE gains about 0.8 eV for each Å by which the sheet's bonds lengthen in all, which can be most of a low barrier, and rev-vdW-DF2 a third of that. ", "definitions": "A minimum counts if the guest has pulled none of the sheet's atoms from its place, or else only where no other was found. A landing is the lowest such one that an atom dropped from that side relaxed into, which can lie within the sheet, or any lower one on the paths at over 0.5 Å from the middle on that side, if the way from there has the same top. A barrier is the path's top over that landing, so it leaves out the energy to get away again afterwards. The binding energy is the free atom's and the empty sheet's, less that of the deepest minimum that counts, which needn't lie on the path. A height is over the sheet's middle plane, as that lies about the atom. ", "empty_sheet": {"cell": "C72", "lattice_constant_A": 2.456, "faces_are_alike": true, "widest_straight_channel_radius_to_the_nuclei_A": 1.42, "buckling_A": 0.02, "cell_moment_muB": 0}, "free_atom_moment_muB": {"r²SCAN+rVV10": 1.0, "HSE06+D3(BJ)": 1.0, "rev-vdW-DF2": 1.0, "RPBE+D3(0)": 1.0}, "outcome": "In r²SCAN+rVV10 the top lies 3.4 eV over the free atom, so a landed atom leaves the sheet more easily than it passes, unless leaving has as high a barrier, which wasn't calculated.", "energies": {"barrier_from_above_eV": {"r²SCAN+rVV10": 4.22, "HSE06+D3(BJ)": 4.3, "rev-vdW-DF2": 4.13, "RPBE+D3(0)": 4.21}, "binding_energy_eV": {"r²SCAN+rVV10": 0.85, "HSE06+D3(BJ)": 0.77, "rev-vdW-DF2": 0.95, "RPBE+D3(0)": 0.83}, "top_over_the_free_atom_eV": {"r²SCAN+rVV10": 3.37, "HSE06+D3(BJ)": 3.53, "rev-vdW-DF2": 3.18, "RPBE+D3(0)": 3.38}, "deepest_minimum_over_half_a_molecule_of_H₂_eV": {"r²SCAN+rVV10": 1.48, "HSE06+D3(BJ)": 1.49, "rev-vdW-DF2": 1.47, "RPBE+D3(0)": 1.45}, "top_over_half_a_molecule_of_H₂_eV": {"r²SCAN+rVV10": 5.7, "HSE06+D3(BJ)": 5.79, "rev-vdW-DF2": 5.6, "RPBE+D3(0)": 5.67}}, "agreement": {"barrier_from_above": "The 4 functionals span 0.17 eV (4% of r²SCAN+rVV10's value), and agree on the sign.", "binding_energy": "The 4 functionals span 0.18 eV (21% of r²SCAN+rVV10's value), and agree on the sign.", "top_over_the_free_atom": "The 4 functionals span 0.35 eV (10% of r²SCAN+rVV10's value), and agree on the sign."}, "the_guest's_vibrations_per_cm": {"about": "Harmonic, and negative where imaginary. The sheet is held still, so the top's lowest, which is taken as the one along the path, can be real. Those under about 100, or 200 for H, are within the noise.", "at_the_landing_from_above": [1113, 1114, 2630], "at_the_top": [-1599, 1174, 1775]}, "what_zero_point_energy_would_add_to_the_barrier_eV": -0.12, "rates": {"about": "Passages a second of an atom at the upper landing, by harmonic transition-state theory with no tunnelling: the prefactor times exp(−barrier/kT). The prefactor has only the guest's own vibrations and zero-point energy, with the sheet held still and soft or imaginary modes taken as at least 50 cm⁻¹, so it's rough, by a factor of ten or more. It leaves out getting away on the far side, and the atom's leaving, pairing or etching the sheet by easier ways.", "at_25_C": {"log10_of_the_prefactor_per_s": 14.8, "log10_of_the_rate_per_s": {"r²SCAN+rVV10": -56.5, "HSE06+D3(BJ)": -57.9, "rev-vdW-DF2": -55.0, "RPBE+D3(0)": -56.4}, "spread_in_decades": 2.9}, "at_400_C": {"log10_of_the_prefactor_per_s": 14.0, "log10_of_the_rate_per_s": {"r²SCAN+rVV10": -17.6, "HSE06+D3(BJ)": -18.2, "rev-vdW-DF2": -16.9, "RPBE+D3(0)": -17.5}, "spread_in_decades": 1.3}}, "landing_from_above": {"height_A": 1.38, "nearest_neighbours_A": {"C": [1.12]}, "moment_in_the_guest's_paw_sphere_muB": 0.05, "guest_bader_charge_e": 0.06, "largest_move_of_a_sheet_atom_A": 0.54, "cell_moment_muB": {"r²SCAN+rVV10": 1.0, "HSE06+D3(BJ)": 1.0, "rev-vdW-DF2": 0.99, "RPBE+D3(0)": 1.0}}, "top_of_the_path": {"height_A": 0.0, "nearest_neighbours_A": {"C": [1.21, 1.21]}, "moment_in_the_guest's_paw_sphere_muB": 0.0, "guest_bader_charge_e": 0.53, "largest_move_of_a_sheet_atom_A": 0.05, "cell_moment_muB": {"r²SCAN+rVV10": 0.0, "HSE06+D3(BJ)": 1.0, "rev-vdW-DF2": 0.0, "RPBE+D3(0)": 0.0}, "about_the_moments": "On so coarse a k-mesh a hybrid can give a sheet with little or no gap a false moment.", "energy_of_deforming_the_sheet_alone_eV": 0.3}, "held_in_the_widest_channel": {"about": "In r²SCAN+rVV10 on the quicker settings, with the atom held at the height at which that is narrowest, and all else roughly relaxed on a spring. It needn't be a minimum or a saddle.", "over_the_free_atom_eV": 3.57}, "path": {"about": "From above to below, in r²SCAN+rVV10 on the quicker settings and the coarser mesh. Energies count from the landing from above, and the images' include the smearing's entropy. Images are only roughly relaxed, on springs, and can lie a few per cent over a saddle. Of two humps in a hop that mirror each other only one was climbed.", "steps": [{"minimum_eV": 0.0, "height_A": 1.38, "nearest_neighbours_A": {"C": [1.12]}}, {"hop": "climbed", "top_eV": 4.42, "images_height_A": [1.38, 1.31, 1.07, 0.67, 0.0, -0.67, -1.07, -1.32, -1.38], "images_eV": [0.0, 0.29, 1.21, 2.46, 4.4, 2.45, 1.22, 0.28, 0.0], "images_cell_moment_muB": [1.0, 1.0, 1.0, 0.0, 0.0, 0.0, 1.0, 1.0, 1.0]}, {"minimum_eV": 0.0, "height_A": -1.38, "nearest_neighbours_A": {"C": [1.12]}}]}, "structures": {"about": "Cartesian positions in Å, from r²SCAN+rVV10, of the guest and then of 24 of the sheet's atoms about its way.", "cell": [[14.737, 0.0, 0.0], [-7.368, 12.762, 0.0], [0.0, 0.0, 14.0]], "empty": ["C 0.00 1.42 0.00", "C 1.23 0.71 0.01", "C 0.00 2.84 0.00", "C 2.46 -2.84 0.00", "C 1.23 -0.71 0.01", "C 2.46 -1.42 0.01", "C 2.46 1.42 0.01", "C 3.68 -0.71 0.01", "C -3.68 -3.55 0.00", "C -4.91 -1.42 0.00", "C -3.68 0.71 0.00", "C -1.23 -4.96 0.00", "C -2.46 -2.84 0.00", "C -1.23 -3.55 0.00", "C -3.68 -0.71 0.00", "C -2.46 -1.42 0.00", "C -2.46 1.42 0.00", "C -1.23 0.71 0.00", "C -2.46 2.84 -0.01", "C 1.23 -4.96 0.00", "C 0.00 -2.84 0.01", "C 1.23 -3.55 0.00", "C -1.23 -0.71 0.00", "C 0.00 -1.42 0.01"], "landing_from_above": ["H 0.00 -1.42 1.67", "C 0.00 1.42 0.11", "C 1.24 0.71 0.10", "C 0.00 2.83 0.03", "C 2.46 -2.84 0.11", "C 1.26 -0.69 0.19", "C 2.46 -1.41 0.10", "C 2.46 1.42 0.00", "C 3.69 -0.70 0.00", "C -3.68 -3.54 0.03", "C -4.91 -1.42 -0.03", "C -3.69 0.71 -0.02", "C -1.23 -4.97 0.00", "C -2.46 -2.84 0.11", "C -1.22 -3.55 0.10", "C -3.69 -0.70 0.00", "C -2.46 -1.41 0.10", "C -2.46 1.42 0.00", "C -1.24 0.71 0.10", "C -2.46 2.84 -0.02", "C 1.23 -4.97 0.00", "C 0.00 -2.87 0.19", "C 1.22 -3.55 0.10", "C -1.26 -0.69 0.19", "C 0.00 -1.42 0.54"], "top_of_the_path": ["H -1.07 -1.86 0.00", "C 0.01 1.43 0.00", "C 1.24 0.72 0.00", "C 0.00 2.84 0.00", "C 2.47 -2.84 0.00", "C 1.25 -0.69 0.00", "C 2.47 -1.42 0.00", "C 2.46 1.42 0.00", "C 3.69 -0.71 0.00", "C -3.70 -3.55 0.00", "C -4.93 -1.42 0.00", "C -3.69 0.72 0.00", "C -1.23 -4.98 0.00", "C -2.48 -2.85 0.00", "C -1.23 -3.57 0.00", "C -3.71 -0.70 0.00", "C -2.50 -1.41 0.00", "C -2.46 1.43 0.00", "C -1.23 0.74 0.00", "C -2.46 2.84 0.00", "C 1.23 -4.98 0.00", "C 0.02 -2.87 0.00", "C 1.25 -3.56 0.00", "C -1.26 -0.66 0.00", "C 0.05 -1.42 0.00"]}, "run_times": ["r²SCAN+rVV10 relaxations of the perfect sheet's unit in VASP, at eight lattice constants (2 atoms): 292 s on 8 vCPUs (AMD EPYC).", "r²SCAN+rVV10 relaxation in VASP, with any trials of other spin states, 5 runs (72 to 73 atoms): 331 to 6,261 s each on 16 vCPUs (AMD EPYC, Intel Xeon).", "a search for resting places and paths, by the learned potential PET-MAD-S 1.6 (73 atoms): 457 s on 8 vCPUs (AMD EPYC).", "r²SCAN+rVV10 relaxation of one image across its path, in VASP, 18 runs (73 atoms): 686 to 5,237 s each on 16 vCPUs (AMD EPYC, Intel Xeon).", "r²SCAN+rVV10 search for a saddle in VASP, with the guest's vibrations and any trials of other spin states there, 2 runs (73 atoms): 4,233 to 5,421 s each on 16 vCPUs (AMD EPYC, Intel Xeon).", "single points in VASP, with any trials of other spin states, by r²SCAN+rVV10, rev-vdW-DF2, RPBE+D3(0), 3 runs (72 to 73 atoms): 2,871 to 6,495 s each on 16 vCPUs (AMD EPYC, Intel Xeon).", "single points in VASP, with any trials of other spin states, by r²SCAN+rVV10, HSE06+D3(BJ), 3 runs (72 to 73 atoms): 2,359 to 5,459 s each on 32 vCPUs (AMD EPYC).", "single points in VASP, with any trials of other spin states, by r²SCAN+rVV10 (72 atoms): 519 s on 16 vCPUs (Intel Xeon).", "the guest's vibrations by finite differences, in r²SCAN+rVV10, in VASP (73 atoms): 2,260 s on 16 vCPUs (AMD EPYC).", "single points in VASP, with any trials of other spin states, by r²SCAN+rVV10, rev-vdW-DF2, RPBE+D3(0), 2 runs (1 to 2 atoms): 145 to 283 s each on 8 vCPUs (AMD EPYC, Intel Xeon).", "single points in VASP, with any trials of other spin states, by r²SCAN+rVV10, HSE06+D3(BJ), 2 runs (1 to 2 atoms): 103 to 165 s each on 8 vCPUs (AMD EPYC, Intel Xeon).", "single points in VASP, with any trials of other spin states, by r²SCAN+rVV10 (1 atoms): 94 s on 8 vCPUs (AMD EPYC).", "r²SCAN+rVV10 relaxation in VASP, with any trials of other spin states (2 atoms): 126 s on 8 vCPUs (AMD EPYC)."]}